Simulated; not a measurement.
{"film": "amorphous In–Ga–Zn oxide (In:Ga:Zn = 4:2:3)", "defect": "an oxygen vacancy", "series": "Oxygen vacancies in amorphous In–Ga–Zn oxide (In:Ga:Zn = 4:2:3), from site to site", "method": "Plane-wave PAW DFT in our DFT code, at the one k-point (¼, ¼, ¼) and at the film's own fixed lattice. r²SCAN found the structures, with the middle of a smooth cutoff at 330 eV in the searches and then at 540 eV. HSE06, DD-PBE0 and HISS are single points at those structures, at 510 eV. DD-PBE0 has 1/ε∞ = 0.267 of exact exchange, by the film's calculated ε∞, and HISS is a double range-separated hybrid. An even number of electrons was relaxed without spin, and then tested for a lower magnetic state in r²SCAN, but in the hybrids only at saddles with a narrow gap. \"HSE06, relaxed\" is no single point, but has each structure converged again in HSE06. At each charge DFT relaxed starting structures about the site, and for a full shell that stayed there a learned potential proposed more. The lowest form at the site was taken, which needn't be the lowest in the cell. Where hops were searched, it then settled, step by step, into any lower minimum that it reaches with its electrons kept, either over less than 0.2 eV or, if that minimum is no hop away, by a way no higher than its lowest hop. Values are for the settled form unless they say otherwise. A vacancy lies at that O site of the perfect film which is left over when all O are matched to those by the least movement, so it can move while trapped electrons stay on some of the same metals. An ionised one often settles at another site, and its main level then includes that move. Annealing, which wasn't done, would let an ionised one find lower sites and the glass close up further about it, and so raise its levels. A formation energy has the Fermi level at the conduction edge, counts O from ½O₂ and H from ½H₂ at rest, and has Kumagai and Oba's correction for a charge's images. A level (q/q′) is the Fermi level at which those charges tie. Levels are counted from the same method's conduction edge in the perfect cell, with its atoms at rest, so a negative one is in the gap and a positive one in the band. That edge is at Γ, from a 2×2×2 mesh. Electrons that spread over more than a quarter of the atoms are the band's, and give no value. Atoms' shares and charges, lengths and harmonic wavenumbers are r²SCAN's. A free energy adds the ideal gas and three modes for each atom that comes or goes, and no other change in the film's vibrations or edges. To see whether the glass itself had relaxed, each full shell's form was undone, with any missing O put back in the best of up to 25 holes. A form one hop away wasn't, and may include such a gain. It's the end of one of the lowest few hops, and others may end lower. In, Ga and Zn count as bonded to O within 2.65, 2.35 and 2.5 Å, and to H within 2.45, 2.2 and 2.25. A bond to O is broken or made if it passes that by 0.15 Å on both sides. Coordinates are in Å from the O, the vacant site, the H or the middle of two H.", "film's_making": "The film is modelled by 6 cubic, periodic and stoichiometric cells of 168 atoms, with no surface and no hydrogen of their own. A learned potential cooled each from a melt, at 10 K/ps from 1,900 to 700 K, at no pressure. 2 more of this film's cells were dropped for beginning to crystallise. r²SCAN relaxed the cells to zero pressure, though a cube keeps a shear stress of about 1 GPa, and aged them: it put a vacancy (neutral, and +2) or a proton at each O, or a hydride beside each metal atom, relaxed, undid that and relaxed again, and kept any form that was over 0.04 eV lower with no O–O or metal–metal bond. A wider search can still find lower ones. A sputtered or ALD film isn't made so, and its structure may differ.", "known_errors": "At 34 sites r²SCAN's search was repeated with twice the effort and another seed. Of their 60 forms, 49 kept their energy within 0.05 eV. Seven came out lower, by up to 0.4 eV (about 30% of r²SCAN's gap), and four higher, by up to 0.75. Forms in five compositions were relaxed again in cells eight times as large, in r²SCAN at the lower cutoff and with no new search. Some bare vacancies then gave their electrons to the band, and fell by 0.4 to 1.5 eV (30% of r²SCAN's gap or more), so the small cell can hold forms that a film wouldn't. They were all three neutral ones whose filled level lay within 0.3 eV of the conduction edge, three of 13 from there to 0.7, and seven of nine at +1 within 0.6, but none of 13 deeper forms. With electrons kept at the defect, 39 levels moved by 0.05 eV (root mean square; 4% of that gap), and 81 formation energies by 0.06, but 20 others, in which more than five atoms move over 0.5 Å, by 0.18 (15%). At the same structures, 16 r²SCAN levels differed in VASP by 0.04 eV, and 40 formation energies by 0.07 (root mean squares; 3 and 5% of the gap). From each method's conduction edge, 29 levels lay on average 0.57 eV higher in r²SCAN than in the RPA with G₀W₀'s edge, and 0.40 higher in HSE06 (19 and 14% of G₀W₀'s gap). DD-PBE0's and HISS's differed from the RPA's by 2 and 5% of it (root mean squares), though their gaps are 17% wider. Where the ionised vacancy barely stays at its site, how far it settles depends on the search. ", "lab_check": "We found no measured thermodynamic level or formation energy of this defect in an amorphous film, so those and their trends with composition are unchecked. In crystalline ZnO, each method makes the vacancy deep, with no stable +1 charge, as is observed. Its filled level's depth there was 32% (1.0 eV) less than its absorption peak's energy in HSE06, which misses our bar of 0.8 eV, and 9 to 11% less in DD-PBE0 and HISS. With no bar set, 53 neutral vacancies' filled levels in amorphous InGaZnO₄ were compared with the mean optical depths of states in two sorts of transistor, which were put down to vacancies only by comparison with DFT. On average HSE06's were 17 and 31% too shallow, DD-PBE0's 36 and 13% too deep, and HISS's within 15%. HSE06's gap of amorphous InGaZnO₄ is 21% under measured ones, and DD-PBE0's and HISS's are 8 to 9% over.", "cell": {"atoms": "In32 Ga16 Zn24 O96", "side_Å": 12.96, "film's_density_g/cm³": 6.04}, "site": "cell 4, site 132 (In3Zn), an O that was chosen at random, apart from its cell's others", "that_O_in_the_perfect_film": {"its_metals_(and_how_many_O_each_has)": "Zn at 2.05 Å (5 O), In at 2.12 Å (6 O), In at 2.14 Å (5 O), In at 2.38 Å (5 O)", "Bader_charge_e": -1.28, "electron's_potential_energy_over_the_mean_at_O_eV": 0.29, "atoms_within_3.5_Å_xyz": "O 0.00 0.00 0.00; Zn -0.08 0.96 -1.81; In -1.92 -0.90 0.09; In 1.73 -1.23 -0.22; In -0.60 1.49 1.76; O 2.48 0.32 1.02; O -2.46 1.06 0.84; O -2.22 0.22 -1.78; O 0.49 2.89 0.69; O -1.56 -1.58 2.12; O 0.36 -0.52 -3.02; Zn 2.30 2.13 0.23; O 2.00 1.84 -1.75; O 0.40 0.40 3.31; O 1.08 -2.95 -1.20; O -1.91 -2.58 -1.16"}, "cell's_gap_eV": {"r²SCAN": 1.03, "HSE06": 2.09, "DD-PBE0": 2.94, "HISS": 3.02, "HSE06, relaxed": 2.14}, "calculated_static_permittivity_in_the_correction": 13.1, "charges": [{"charge": "+2", "starting_structures": "28, of which 2 went to another place or bonding", "has_settled_at_another_O_site": {"its_metals_(and_how_many_O_each_has)": "Zn at 1.98 Å (5 O), Zn at 2.10 Å (5 O), In at 2.13 Å (5 O), In at 2.13 Å (6 O)", "Bader_charge_e": -1.27, "electron's_potential_energy_over_the_mean_at_O_eV": 0.48}, "from_the_chosen_site_Å": 2.7, "film's_change": {"furthest_move": "O by 2.43 Å", "move_over_0.5_Å": "1 O and 1 In", "bonds_broken": "2 In–O and 2 Zn–O", "bonds_made": "3 In–O and 1 Zn–O"}, "atoms_within_3.5_Å_xyz": "In -0.24 -1.12 1.93; Zn 2.22 0.36 0.43; Zn -0.05 2.15 -0.97; O -2.22 -0.35 -0.89; In -0.86 -1.78 -1.48; O 1.75 -1.32 1.35; O 1.85 1.36 -1.17; O 1.33 1.42 1.85; O -0.09 -2.71 0.30; O 0.95 -1.28 -2.38; O -1.87 0.18 2.17; O -1.86 2.58 -0.35; O -0.47 1.56 -2.81; In -3.00 1.28 0.79; In 1.33 0.60 -3.15", "formation_energy_eV": {"r²SCAN": 2.55, "HSE06": 2.67, "DD-PBE0": 3.43, "HISS": 3.69, "HSE06, relaxed": 2.71}, "of_which_the_images'_correction_in_r²SCAN_eV": 0.4, "a_lower_form_one_hop_away": {"hop": "the vacancy moves", "barrier_in_r²SCAN_eV": 0.32, "formation_energy_eV": {"r²SCAN": 2.2, "HSE06": 2.41, "DD-PBE0": 3.17, "HISS": 3.45, "HSE06, relaxed": 2.46}}, "formation_energy_at_the_chosen_site,_before_it_settles_eV": {"r²SCAN": 2.72, "HSE06": 2.92, "DD-PBE0": 3.7, "HISS": 4.08}}, {"charge": "+1", "starting_structures": "3, of which 3 gave electrons to the conduction band", "no_form": "r²SCAN found none here, and the hybrids weren't tried."}, {"charge": "0", "starting_structures": "39, of which 14 gave electrons to the conduction band", "trapped_electrons": {"of_the_highest_filled_level": "In with 5 O has 16% (and gains 0.52 e), In with 4 O has 15% (and gains 0.49 e)", "closest_of_those_metals": "In–In at 3.09 Å, against 3.68 in the perfect film"}, "film's_change": {"furthest_move": "In by 0.46 Å"}, "atoms_within_3.5_Å_xyz": "In -1.46 -0.92 0.18; In 1.57 -1.32 -0.28; Zn -0.02 1.09 -2.14; O 2.25 0.32 0.95; O -1.86 0.29 -1.70; O -2.29 0.95 0.88; In -0.67 1.70 1.99; O 0.44 2.84 0.68; Zn 2.26 2.12 0.21; O 0.47 -0.54 -3.03; O -1.51 -1.68 2.19; O 1.97 1.87 -1.80; O -1.85 -2.56 -1.18; O 0.36 0.43 3.34", "trapped_electrons'_Kohn–Sham_level_eV": {"r²SCAN": -0.13, "HSE06": -0.59, "DD-PBE0": -1.33, "HISS": -0.98, "HSE06, relaxed": -0.87}, "formation_energy_eV": {"r²SCAN": 3.39, "HSE06": 3.15, "DD-PBE0": 3.21, "HISS": 3.63, "HSE06, relaxed": 3.14}}], "level_(+2/0)_from_the_conduction_edge_eV": {"r²SCAN": 0.42, "HSE06": 0.24, "DD-PBE0": -0.11, "HISS": -0.03, "HSE06, relaxed": 0.21}, "that_level_with_the_lower_forms_one_hop_away_eV": {"r²SCAN": 0.59, "HSE06": 0.37, "DD-PBE0": 0.02, "HISS": 0.09, "HSE06, relaxed": 0.34}, "stable_charge_at_the_conduction_edge,_before_any_hop": {"r²SCAN": "+2", "HSE06": "+2", "DD-PBE0": "0", "HISS": "0", "HSE06, relaxed": "+2"}, "those_methods_agree_on_it": false, "levels_with_every_charge_at_the_chosen_site_eV": {"(+2/0)": {"r²SCAN": 0.33, "HSE06": 0.12, "DD-PBE0": -0.24, "HISS": -0.22}}, "notes": ["At charge 0, in r²SCAN, the highest filled level lies over the conduction edge or within 0.3 eV of it, so in a larger cell the band may take its electrons.", "At charge 0, r²SCAN's search found a way under 0.2 eV high on which it gives electrons to the conduction band.", "In DD-PBE0 and HISS, the other charge is the stable one after that hop."], "note_on_the_runs": "A run of rough relaxations has up to four, with the time of all and the steps of the longest.", "run_times": ["rough r²SCAN relaxations of a search, in our DFT code, 30 runs (167 to 168 atoms): 59 to 474 s each on 8 vCPUs (AMD EPYC).", "relaxations with a learned potential, and not DFT, 2 runs (167 atoms): 3 to 8 s each on one shared H100.", "r²SCAN relaxation and single point, in our DFT code, 3 runs (167 atoms): 211 to 247 s each on 8 vCPUs (AMD EPYC).", "single points in HSE06, DD-PBE0, HISS, with the search for lower states, in our DFT code, 4 runs (167 to 168 atoms): 37 to 48 s each on one H200.", "HSE06 relaxation and single point, in our DFT code, 4 runs (167 to 168 atoms): 21 to 28 s each on one H200.", "the molecule O₂ in each method, in our DFT code (2 atoms): 291 s on 8 vCPUs (AMD EPYC).", "r²SCAN force constants by finite differences, in our DFT code (168 atoms): 229 s on 8 vCPUs (AMD EPYC).", "r²SCAN relaxation and single point, in our DFT code (168 atoms): 13 s on one H200.", "single points in r²SCAN, HSE06, DD-PBE0, HISS, with the search for lower states, in our DFT code (168 atoms): 120 s on one H200.", "single points in HSE06, with the search for lower states, in our DFT code (168 atoms): 39 s on one H200."]}